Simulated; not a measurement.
{"formula": "YNi2Sn2", "space_group": "P4/nmm", "property": "Bader charges", "method": {"name": "r²SCAN, with Bader's analysis of the density", "program": "our DFT code", "known_error": "In our tests on over 100 crystals, our DFT code's and VASP's mean charges of an element differed by 0.01 e in the median, and by about 0.3 e at most, in perchlorates, where our DFT code's match a calculation with all the electrons."}, "notes": ["Sites are numbered by element in the order of the structure's list, and are given only where an element's atoms differ by 0.05 e or more.", "A Bader charge is not an oxidation state: in a salt it's usually smaller, and in an alloy it also counts how the atoms share the space.", "Our own script averages the atoms' charges, and gives any maximum of the density on a bond between two like atoms of a non-metal or metalloid to those atoms.", "Electrons between the atoms, as in an electride, count as an atom's unless the density has a maximum there.", "The values leave out spin–orbit coupling."], "caution": "The crystal's structure or ground state is in some doubt; see the notes after the results.", "values": {"mean_charges_e": {"Y": 1.73, "Ni": -0.68, "Sn": -0.19}, "charges_of_unlike_sites_e": {"Ni1": -0.57, "Ni2": -0.78, "Sn1": -0.06, "Sn2": -0.31}, "mean_basin_volumes_Å3": {"Y": 16.6, "Ni": 16.7, "Sn": 22.7}}, "structure": {"origin_choice": 2, "cell": {"a": 4.345, "c": 10.106}, "sites": [["Y", "2c", 0.25, 0.25, 0.2366], ["Ni", "2a", 0.75, 0.25, 0], ["Ni", "2c", 0.25, 0.25, 0.6297], ["Sn", "2b", 0.75, 0.25, 0.5], ["Sn", "2c", 0.25, 0.25, 0.8735]], "relaxed_in": "r²SCAN", "starting_structure": "a calculated one from the Open Quantum Materials Database"}, "ground_state": {"method": "r²SCAN", "program": "our DFT code", "energy_above_hull_meV_per_atom": 14, "magnetic_order": "none"}, "notes_on_the_results": {"notes": ["The remaining notes are on the crystal's structure and ground state.", "Learned potentials relaxed some other structures of this formula and put them higher, and DFT didn't calculate them, so one may still be lower."]}, "run_times": {"this_property": ["Our DFT code, r²SCAN single point with Bader charges (10 atoms, 486 k-points): 37 s on 4 vCPUs (AMD EPYC)."]}}